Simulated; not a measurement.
{"formula": "SrCeInBr6", "space_group": "P-31c", "property": "band gap", "method": {"name": "HSE06, without phonons or spin–orbit coupling", "program": "dft", "known_error": "We have no test on such magnets, and in our tests on 44 magnetic insulators of 3d metals HSE06 missed the measured gap by 0.7 eV on average."}, "notes": ["The least direct gap is taken within one spin.", "HSE06 with spin–orbit coupling isn't set up here for magnets.", "Spin–orbit coupling, which is left out, splits a partly filled f shell, and may change this gap markedly.", "The remaining notes are on the crystal's structure and ground state.", "r²SCAN+U can choose the wrong magnetic order, or give one to a crystal that really has none."], "caution": "The crystal's structure or ground state is in some doubt; see the notes after the results.", "structure": {"cell": {"a": 7.782, "c": 13.687}, "sites": [["Sr", "2c", "1/3", "2/3", 0.25], ["Ce", "2d", "2/3", "1/3", 0.25], ["In", "2b", 0, 0, 0], ["Br", "12i", 0.0123, 0.3677, 0.6291]], "relaxed_in": "r²SCAN+U (U = 1 eV on Ce)", "starting_structure": "a calculated one from the Alexandria database"}, "values": {"band_gap_eV": 3.9, "gap_type": "between opposite spins", "valence_top_at": "Γ", "conduction_bottom_at": "M", "least_direct_gap_eV": 3.97, "least_direct_gap_at": "Γ", "band_gap_with_spin_orbit_eV": null, "sizes_of_the_largest_moments_within_atomic_spheres_μB": {"Ce": 0.99}}, "ground_state": {"method": "r²SCAN+U", "program": "dft", "energy_above_hull_meV_per_atom": 38, "band_gap_eV": 2.13, "magnetic_order": "ferromagnetic", "kind_of_order_is_decided_in_this_method": false}, "notes_on_the_results": {"notes": ["The valence top is in the minority spin, and the conduction bottom in the other.", "The remaining notes are on the crystal's structure and ground state.", "The magnetic order is undecided, since the lowest states are too close to rank with confidence. The spins lie 7.8 Å or more apart and hardly couple, so they would be paramagnetic at all but the lowest temperatures."]}, "run_times": {"this_property": ["HSE06 single point with band energies (18 atoms, 12 k-points, bands at 2 k-points, spin-polarised): 6.3 min on 16 vCPUs (Intel Xeon)."]}}